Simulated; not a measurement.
{"formula": "Ba4AuSb2", "space_group": "R-3m", "property": "plasma frequency and Fermi velocity", "method": {"name": "r²SCAN+rVV10", "program": "The DFT code and BoltzTraP2 26.3.1", "known_error": "In our tests on 28 metals, its plasma frequencies missed the measured ones by 13% in the median and were mostly too high, most of all in the magnets Fe and FeSn, at 1.7 and 2.6 times the measured."}, "notes": ["BoltzTraP2 interpolated the bands from 213 irreducible k-points. The sums over the Fermi surface are at 300 K, without spin–orbit coupling. The plasma frequency is Drude's, unscreened. All electrons are taken to have one mean free path λ, which isn't calculated. Correlations that make electrons heavier are left out."], "structure": {"cell": {"a": 5.803, "c": 28.489}, "sites": [["Ba", "6c", 0, 0, 0.1214], ["Ba", "6c", 0, 0, 0.3712], ["Au", "3a", 0, 0, 0], ["Sb", "6c", 0, 0, 0.2464]], "relaxed_in": "r²SCAN+rVV10", "starting_structure": "a calculated one from the Alexandria database"}, "values": {"plasma_frequency_eV": 1.86, "rms_fermi_velocity_1e5_m_per_s": 3.0, "resistivity_times_mean_free_path_1e-16_ohm_m2": 46.1, "lowest_plasma_frequency_eV": 1.79, "highest_plasma_frequency_eV": 1.99, "resistivity_times_mean_free_path_along_best_axis_1e-16_ohm_m2": 44.2, "resistivity_times_mean_free_path_along_worst_axis_1e-16_ohm_m2": 47.1}, "ground_state": {"method": "r²SCAN+rVV10", "program": "dft", "energy_above_hull_meV_per_atom": 50, "magnetic_order": "none"}, "notes_on_the_results": {"notes": ["The plasma frequency is 1.79 eV in the ab plane and 1.99 along c, with a root mean square of 1.86. On their own k-mesh, these sums have 0.58 states per eV and atom at the Fermi level.", "The resistivity times λ is 47.1 × 10⁻¹⁶ Ω m² in the ab plane and 44.2 along c, with a harmonic mean of 46.1."]}, "run_times": {"this_property": ["r²SCAN+rVV10 single point with band energies (7 atoms, 196 k-points, bands at 35 k-points): 16 s on 4 vCPUs (AMD EPYC).", "r²SCAN+rVV10 single point with band energies, 4 runs (7 atoms, 196 k-points): from 10 s (bands at 98 k-points) to 16 s (bands at 320 k-points) on 16 vCPUs (AMD EPYC), summing to 52 s.", "BoltzTraP2, band interpolation and Boltzmann transport, 3 runs (7 atoms, 4 bands): from 2 s (35 irreducible k-points) to 2 s (213 irreducible k-points) on 4 vCPUs (AMD EPYC), summing to 6 s.", "Together these used 15 vCPU-minutes."]}}